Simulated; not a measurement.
{"formula": "NbV2O6", "space_group": "P1", "property": "relaxed structure and formation energy", "method": {"name": "r²SCAN+U (U = 1 eV on V)", "program": "dft", "known_error": "On oxides and halides with a U in our tests, it missed measured formation enthalpies by 0.03 eV per atom and volumes by 1% on average. Its competing phases and elements may have used any of our builds. Put on one zero, their energies agreed within 0.13 meV per atom in nine of ten, but about one magnetic run in fifty ended in another state."}, "notes": ["A learned potential took the relaxation's first steps, and DFT finished it. No distortion of lower symmetry was looked for, except any that an order of spins or orbitals brings, so the crystal may be unstable against one.", "The hull is built from a list of measured and predicted phases of these elements, in the same method. Most of those were relaxed by a learned potential and then loosely by DFT, which in a few left the potential's cell as it was.", "The energies of the metals with a U, and of O₂, F₂ and Cl₂, each have a shift that is fitted to measured formation enthalpies.", "A label such as V1 counts that element's sites, in the structure's order.", "The formation energy is relative to bcc Nb, V's fitted energy and O₂'s fitted energy.", "Our list of phases has no other structure of this formula, so none was compared.", "Its gap is called direct or indirect in the zone of the magnetic cell, which is twice as large as the crystal's primitive cell and folds its bands.", "In our tests on oxides, the gap in r²SCAN with a U missed measured ones by 0.5 eV on average, and was about as often too wide as too narrow.", "r²SCAN+U can choose the wrong magnetic order, or give one to a crystal that really has none."], "caution": "Some of these results are doubtful; see the notes after them.", "structure": {"cell": {"a": 3.711, "b": 5.093, "c": 6.162, "alpha": 67.98, "beta": 78.98, "gamma": 73.45}, "sites": [["Nb", "1a", 0, 0, 0], ["V", "1a", 0.3406, 0.2133, 0.3736], ["V", "1a", 0.9688, 0.6927, 0.5639], ["O", "1a", 0.1274, 0.277, 0.6838], ["O", "1a", 0.1777, 0.6304, 0.2644], ["O", "1a", 0.4741, 0.1386, 0.0553], ["O", "1a", 0.4928, 0.7565, 0.5475], ["O", "1a", 0.892, 0.1128, 0.3434], ["O", "1a", 0.9295, 0.7655, 0.857]], "relaxed_in": "r²SCAN+U (U = 1 eV on V)", "before_relaxation": {"source": "a calculated one from the Alexandria database", "space_group": "P1", "cell": {"a": 3.767, "b": 5.22, "c": 6.26, "alpha": 67.77, "beta": 79.04, "gamma": 73.19}, "sites": [["Nb", "1a", 0, 0, 0], ["V", "1a", 0.3395, 0.2121, 0.3749], ["V", "1a", 0.9843, 0.6937, 0.5619], ["O", "1a", 0.126, 0.28, 0.6849], ["O", "1a", 0.1789, 0.6312, 0.264], ["O", "1a", 0.4745, 0.1361, 0.0564], ["O", "1a", 0.4954, 0.7584, 0.5471], ["O", "1a", 0.8935, 0.1104, 0.344], ["O", "1a", 0.9368, 0.7698, 0.8547]]}}, "values": {"formation_energy_eV_per_atom": -2.642, "energy_above_hull_meV_per_atom": 69, "band_gap_eV": 1.1, "gap_is_direct": false, "least_direct_gap_eV": 1.13, "density_g_per_cm3": 4.69, "volume_Å3_per_atom": 11.45, "magnetic_order": "antiferromagnetic", "kind_of_order_is_decided_in_this_method": true, "net_moment_μB_per_formula_unit": 0.0, "dimensions_of_bonding": 3, "is_polar": true, "nearest_neighbours_Å": {"V–O": 1.72, "Nb–O": 1.82}, "neighbours": {"Nb": "6 O at 1.82 to 2.33 Å [distorted NbO₆ trigonal prism]", "V1": "6 O at 1.92 to 2.12 Å [VO₆ octahedron, uneven bonds, angles 75 to 111°]", "V2": "6 O at 1.72 to 2.04 Å [VO₆ octahedron, uneven bonds, angles 79 to 104°]", "O1 and O2": "2 V at 1.91 to 2.03 Å and 1 Nb at 1.99 to 2.01 Å", "O3": "2 Nb at 1.89 and 2.20 Å and 1 V at 2.08 Å", "O4": "3 V (1 at 1.72, 1 at 2.04 and 1 at 2.12 Å)", "O5": "3 V (1 at 1.93, 1 at 1.95 and 1 at 2.03 Å) and 1 Nb at 2.33 Å", "O6": "1 Nb at 1.82 Å and 1 V at 1.95 Å (Nb–O–V 147°)"}, "shortest_distances_of_other_pairs_Å": {"V–V": 2.97, "Nb–V": 3.23, "Nb–Nb": 3.71}, "lowest_mixture_of_other_formulas": [{"formula": "NbVO4", "space_group": "C2/m", "share_of_atoms": 0.667, "formation_energy_eV_per_atom": -2.834, "structure_is_from": "OQMD"}, {"formula": "VO2", "space_group": "P2_1/c", "share_of_atoms": 0.333, "formation_energy_eV_per_atom": -2.465, "structure_is_from": "our own calculations"}], "energy_above_that_mixture_meV_per_atom": 69}, "notes_on_the_results": {"notes": ["Through its 6 O, Nb shares edges with 3 V, and corners with 2 Nb (Nb–O–Nb 130°) and 4 V. Through its 6 O, V1 shares edges with 2 Nb and 3 V, and corners with 2 Nb and 2 V (V–O–V 145°). Through its 6 O, V2 shares edges with 1 Nb and 3 V, and corners with 2 Nb and 2 V (V–O–V 162°).", "Occupations of the d shells' natural orbitals, out of 1 for each spin, with U = 1 eV on V: V1, majority 0.96 × 2, 0.26, 0.22, 0.17 and minority 0.22, 0.20, 0.12, 0.08, 0.07; V2, majority 0.97, 0.34, 0.32, 0.28, 0.23 and minority 0.30, 0.27, 0.20, 0.17, 0.11.", "The electrons with a U may settle in several states, and this is the lowest that a search found in this cell."]}, "run_times": {"relaxation_and_ground_state": ["The learned potential PET-OMat, first guess at the structure, which DFT may not use (9 atoms): 13 s on 4 vCPUs (Intel Xeon).", "r²SCAN+U single point, 5 runs: from 12 s (9 atoms, 192 k-points, light settings) to 23 s (9 atoms, 100 k-points, spin-polarised) on 4 vCPUs (AMD EPYC), summing to 87 s.", "r²SCAN+U single point, 26 runs (spin-polarised): from 8 s (9 atoms, 192 k-points, light settings) to 35 s (18 atoms, 240 k-points) on 16 vCPUs (AMD EPYC), summing to 7.5 min.", "r²SCAN+U search for the lowest filling of the orbitals, 2 runs (spin-polarised, light settings): 12 s (18 atoms, 12 k-points) and 25 s (9 atoms, 24 k-points) on 4 vCPUs (AMD EPYC).", "r²SCAN+U relaxation, 4 runs (spin-polarised): from 19 s (18 atoms, 48 k-points, 6 steps) to 27 s (18 atoms, 48 k-points, 7 steps) on 16 vCPUs (AMD EPYC), summing to 93 s.", "r²SCAN+U single point with band energies, 3 runs (18 atoms, 240 k-points, spin-polarised): from 22 s (bands at 15 k-points) to 51 s (bands at 186 k-points) on 16 vCPUs (AMD EPYC), summing to 1.8 min.", "Together these used 3.0 vCPU-hours."]}}